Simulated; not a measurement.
{"formula": "Zn3Mn2Ta4O16", "space_group": "P1", "property": "band gap", "method": {"name": "HSE06, without phonons or spin–orbit coupling, but for the values that name the coupling", "program": "dft", "known_error": "In our tests on 44 magnetic insulators of 3d metals, HSE06 missed the measured gap, mostly an edge of absorption, by 0.7 eV on average, and was usually too wide."}, "notes": ["The least direct gap is taken within one spin.", "Excitations within a partly filled d shell can absorb light far below this gap.", "That is with the moments along c, and is only an estimate, since a magnet's band edges may be other states in the two methods.", "Coordinates of k are in the reciprocal axes of the conventional cell.", "The remaining notes are on the crystal's structure and ground state.", "r²SCAN+U can choose the wrong magnetic order, or give one to a crystal that really has none."], "structure": {"cell": {"a": 5.135, "b": 5.849, "c": 9.934, "alpha": 75.11, "beta": 89.55, "gamma": 87.63}, "sites": [["Zn", "1a", 0, 0, 0], ["Zn", "1a", 0.0468, 0.4444, 0.1183], ["Zn", "1a", 0.533, 0.1056, 0.1268], ["Mn", "1a", 0.0166, 0.2136, 0.5681], ["Mn", "1a", 0.5069, 0.9152, 0.5715], ["Ta", "1a", 0.0221, 0.8408, 0.3387], ["Ta", "1a", 0.5081, 0.2884, 0.8047], ["Ta", "1a", 0.5277, 0.5176, 0.3281], ["Ta", "1a", 0.9879, 0.6087, 0.8028], ["O", "1a", 0.1046, 0.717, 0.9543], ["O", "1a", 0.184, 0.2836, 0.9191], ["O", "1a", 0.1846, 0.0058, 0.4604], ["O", "1a", 0.2023, 0.5327, 0.4342], ["O", "1a", 0.3193, 0.599, 0.7025], ["O", "1a", 0.3373, 0.8338, 0.2211], ["O", "1a", 0.339, 0.1221, 0.6753], ["O", "1a", 0.3972, 0.3601, 0.2027], ["O", "1a", 0.6274, 0.0283, 0.9502], ["O", "1a", 0.6835, 0.4853, 0.9075], ["O", "1a", 0.6868, 0.7713, 0.4363], ["O", "1a", 0.7097, 0.2631, 0.4541], ["O", "1a", 0.8182, 0.876, 0.6799], ["O", "1a", 0.8415, 0.3635, 0.6955], ["O", "1a", 0.8445, 0.6372, 0.2244], ["O", "1a", 0.9106, 0.1128, 0.1823]], "relaxed_in": "r²SCAN+U (U = 1.7 eV on Mn)", "starting_structure": "a calculated one from the Materials Project"}, "values": {"band_gap_eV": 3.15, "gap_type": "between opposite spins", "valence_top_at": "zone-boundary point k = (0, 0, 0.5)", "conduction_bottom_at": "Γ", "least_direct_gap_eV": 3.22, "least_direct_gap_at": "zone-boundary point k = (0, 0, 0.5)", "band_gap_with_spin_orbit_eV": 3.15, "sizes_of_the_largest_moments_within_atomic_spheres_μB": {"Mn": 3.34}}, "ground_state": {"method": "r²SCAN+U", "program": "dft", "energy_above_hull_meV_per_atom": 53, "band_gap_eV": 1.73, "band_gap_with_spin_orbit_eV": 1.72, "magnetic_order": "ferrimagnetic"}, "notes_on_the_results": {"notes": ["The valence top is in the spin of the positive moments, and the conduction bottom in the other.", "Spin–orbit coupling doesn't change the gap in r²SCAN+U on this structure, and so is taken not to change HSE06's.", "The remaining notes are on the crystal's structure and ground state.", "Its opposed Mn moments are equal, as in an antiferromagnet, and it counts as ferrimagnetic only because no symmetry relates their sites."]}, "run_times": {"this_property": ["HSE06 single point with band energies (25 atoms, 32 k-points, bands at 4 k-points, spin-polarised): 2.4 min on 16 vCPUs (AMD EPYC)."]}}